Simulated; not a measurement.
{"property": "migration barrier of a dopant or an impurity", "host": "Si2N2O", "host_structure": "orthorhombic", "guest": "P", "defect": "interstitial P", "charge": 1, "unpaired_electrons": 0, "choice_of_charge": "A rough first look in r²SCAN tried the charges +5, +3, +1 and −1, and set aside +5, for which it had no lowest form that held its carriers. This one was taken as the lowest of the rest over part of the gap. It needn't be the stable one at a given Fermi level.", "definition": "The highest point of the lowest path that was found on which the guest can travel without end in at least one direction, counted from the defect's lowest form (a form is a relaxed local minimum), at a fixed charge and spin. As for diffusion in equilibrium, the path needn't pass through that form, though a guest that starts there has to get out of it first. The guest may take a host atom's site while that atom stays beside it (within 3.3 Å for the lowest form, unless the path has a lower one, and about 4.7 Å on the way, or 0.3 Å more in the larger cell). It leaves out the energy to form the defect, and any trapping at others.", "method": "Plane-wave PAW DFT in our DFT code, on the host's r²SCAN lattice, with the supercell fixed and all atoms free. Forms were relaxed from many starts and joined by climbing-image elastic bands, in r²SCAN at 420 eV, in 80 sites with one mean-value k-point. The search then went on from its low forms and hops in 240 sites with the Γ point. In all it took 196 relaxations and 164 bands in r²SCAN. r²SCAN's barrier is from single points on the deciding structures, at 520 eV with one mean-value k-point. HSE06's adds to each of those the change from r²SCAN to HSE06 in the 80-site cell, where both relaxed the forms and the bands. HSE06 had no search of its own. The barrier has no spin polarisation. Single points at 420 eV, with the searches' k-points, then tested the lowest form and the highest saddle against r²SCAN's triplet and, if that lay under 2.5 eV above, against a start with opposite spins. Warnings about magnetism can come from those. A charged cell has a uniform background, and no correction, which would nearly cancel in a barrier. There is no zero-point, thermal, spin–orbit or added dispersion term.", "known_errors": "Against measured barriers of interstitials, r²SCAN missed 13 in covalent semiconductors, mostly silicon, by 0.11 eV on average (at worst 0.75 too low); 5 of H, Li and He in TiO₂, SnO₂ and In₂O₃ by 0.42 eV on average (at worst 1.15 too low); and 10 loosely measured ones, most in nitrides, by 0.43 eV on average (at worst 1.15 too low). HSE06 did about as well. None was of a halogen or in HfO₂, ZrO₂ or Al₂O₃, and a measured barrier can include trapping or be along a harder direction. The search can miss a lower form or path. A second one, with other random starts and twice the effort, moved 3 of 97 barriers by over 0.1 eV. VASP, on the same structures, came within 0.02 eV of 18 r²SCAN barriers of closed-shell defects in hosts with a gap, on average, and 0.11 at worst.", "migration_barrier_eV": {"r2SCAN": 0.94, "HSE06": 0.97}, "r2SCAN_barrier_is_for_travel": "along [0 0 1]", "directions": {"about": "These are r²SCAN's as relaxed, and those by extent count from form A. Directions and planes are in the conventional cell, and stand for their equivalents, which together may span more dimensions than one path does. All but the lowest had a lighter search, and so are upper bounds.", "r2SCAN_barriers_by_extent_of_travel_eV": {"along [0 0 1]": 0.94, "within the (1 0 0) plane": 2.9}}, "path": {"about": "Structures and energies here are r²SCAN's as relaxed, before the final single points, and energies count from form A. A letter stands for all of a form's copies by symmetry, and a hop may be taken either way. Up to five of the lowest forms are listed, with those on the path. Other atoms than those named may lie well off their sites.", "forms": {"A": {"r2SCAN_energy_eV": 0.0, "is": "P between the sites. Nearest to the guest are 2 N at 1.97 to 2.06 Å and 1 O at 2.30 Å."}, "B": {"r2SCAN_energy_eV": 0.41, "is": "P between the sites. Nearest to the guest are 2 N at 2.12 to 2.17 Å and 1 O at 2.53 Å."}, "C": {"r2SCAN_energy_eV": 0.51, "is": "P between the sites. Nearest to the guest are 2 N at 2.01 Å."}, "D": {"r2SCAN_energy_eV": 0.67, "is": "P between the sites. Nearest to the guest are 1 N at 1.91 Å and 1 N at 2.13 Å."}, "E": {"r2SCAN_energy_eV": 0.81, "is": "P 0.4 Å from a site of O, with a displaced O atom 1.5 Å from it. Nearest to the guest are 1 O at 1.48 Å."}}, "hops": [{"hop": 1, "between": ["D", "A"], "largest_moves": "P by 2.1 Å", "r2SCAN_energies_along_it_eV": [0.67, 0.94, 0.76, 0.44, 0.16, 0.0], "is_the_highest": true}, {"hop": 2, "between": ["C", "D"], "largest_moves": "P by 0.7 Å", "r2SCAN_energies_along_it_eV": [0.51, 0.54, 0.64, 0.69, 0.67]}, {"hop": 3, "between": ["C", "A"], "largest_moves": "P by 1.2 Å", "r2SCAN_energies_along_it_eV": [0.51, 0.56, 0.41, 0.31, 0.0]}], "a_sequence_of_hops_that_repeats": [1, 2, 3], "at_the_highest_saddle": "Nearest to the guest are 1 O at 1.97 Å, 1 N at 2.02 Å, 1 Si at 2.30 Å and 1 N at 2.39 Å."}, "r2SCAN_as_relaxed_by_sites_in_the_supercell_eV": {"80": 1.04, "240": 0.94, "80, for the larger cell's form and saddle": 1.04}, "structures": {"about": "The cells are the host's r²SCAN ones. The atoms are those within 4.5 Å of the guest, in Å from it, as r²SCAN relaxed them. The saddle needn't lie beside the lowest form.", "space_group": "Cmc2_1 (36)", "conventional_cell_ang": [[8.884, 0.0, 0.0], [0.0, 5.501, 0.0], [0.0, 0.0, 4.856]], "supercell_ang": [[8.884, 11.003, 0.0], [8.884, -11.003, 0.0], [8.884, 0.0, -14.568]], "lowest_form": ["P 0.00 0.00 0.00", "N -1.69 -1.00 -0.11", "N -1.31 1.59 -0.12", "O 0.59 -2.20 0.34", "Si -2.35 0.44 0.73", "Si -0.92 1.48 -1.88", "Si -0.99 -2.45 0.70", "O 0.64 1.44 -2.33", "N 2.49 1.63 -0.16", "N -2.00 0.28 2.38", "Si -2.23 -1.24 -1.83", "O 0.57 1.18 2.89", "N -1.90 0.26 -2.58", "N 3.04 -1.11 -0.13", "Si 2.20 1.54 -1.87", "Si 2.21 -2.40 0.63", "Si -0.96 3.17 0.66", "Si 3.43 0.40 0.62", "O 0.59 3.46 0.38", "Si -1.00 1.50 3.11", "N -1.37 -2.50 2.34", "N -1.33 -2.49 -2.55", "N 3.05 0.25 2.29", "Si 2.17 3.15 0.62", "O -3.88 0.69 0.36", "N 3.08 0.25 -2.56", "N -1.37 2.99 2.31", "Si 2.15 1.49 3.07", "Si -2.32 -1.26 3.11", "Si 3.44 -1.26 -1.81", "N -1.44 -3.86 -0.13", "N -1.40 2.99 -2.56", "N 2.52 -2.51 2.30", "N 2.51 -2.51 -2.55"], "highest_saddle": ["P 0.00 0.00 0.00", "O 0.51 -0.29 1.88", "N -1.80 0.35 0.85", "Si -1.07 -1.01 1.76", "N -1.56 -1.01 -1.50", "Si -2.51 0.24 -0.79", "Si -1.10 -2.53 -0.68", "Si 2.12 -0.87 1.82", "N 2.37 -1.02 -1.44", "O 0.43 2.79 -1.06", "N -1.47 -2.48 1.01", "O 0.44 -2.90 -1.02", "N -2.11 1.75 -1.48", "N 2.96 0.36 0.98", "Si 2.00 -2.53 -0.70", "Si -1.14 3.01 -0.75", "O 0.43 -0.53 -3.34", "Si 3.33 0.22 -0.71", "Si -2.34 1.88 1.71", "N 2.31 -2.37 1.00", "Si -1.15 -0.87 -3.19", "N -1.47 3.13 0.94", "Si 2.01 2.99 -0.72", "N 2.92 1.73 -1.45", "Si 2.01 -0.88 -3.13", "N -1.56 -1.08 3.39", "N 2.35 3.10 0.97", "O -4.05 -0.14 -0.86", "Si 3.31 1.89 1.74", "N -2.01 1.69 3.37", "N 2.48 -1.06 3.46", "Si -2.45 1.90 -3.17", "N -2.07 0.38 -3.90"]}, "warnings_in_any_run_including_those_set_aside": {"cutoff_below_recommended": "The cutoff of 420 eV is below the recommended 500 eV.", "neb_end_point": "The first end point has a residual force of 0.449 eV/Å, so the barrier from this end point is underestimated.", "barrier_in_doubt": "The path is highest at an end point, so it has no barrier, to the accuracy of force_tolerance.", "lost_moment": "An atom or the cell lost its initial magnetic moment."}, "run_times": ["a first look at one charge, with several r²SCAN relaxations side by side, in our DFT code (81 atoms): 298 s on 16 vCPUs (AMD EPYC).", "a stretch of the search, which is many r²SCAN relaxations and elastic bands, in our DFT code, 4 runs (81 to 241 atoms): 723 to 6,597 s each on 16 vCPUs (AMD EPYC).", "r²SCAN single point, in our DFT code, 2 runs (81 atoms): 14 to 17 s each on 16 vCPUs (AMD EPYC).", "r²SCAN single point, at the higher cutoff and on the finer mesh, in our DFT code, 5 runs (241 atoms): 46 to 48 s each on 16 vCPUs (AMD EPYC).", "relaxations in r²SCAN and then in HSE06, in our DFT code (81 atoms): 61 s on 16 vCPUs (AMD EPYC).", "elastic bands in r²SCAN and then in HSE06, with their ends' relaxations, in our DFT code, 4 runs (81 atoms): 225 to 347 s each on 16 vCPUs (AMD EPYC).", "HSE06 single point, in our DFT code (81 atoms): 35 s on 16 vCPUs (AMD EPYC).", "r²SCAN single points that test a closed shell against spin-polarised states, in our DFT code (241 atoms): 205 s on 16 vCPUs (AMD EPYC).", "r²SCAN and HSE06 single points that test a closed shell against spin-polarised states, in our DFT code, 2 runs (81 atoms): 150 to 225 s each on 16 vCPUs (AMD EPYC)."]}